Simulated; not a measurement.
{"formula": "Ca2Mg6Sn3", "space_group": "P-62m", "property": "Bader charges", "method": {"name": "r²SCAN, with Bader's analysis of the density", "program": "our DFT code", "known_error": "In our tests on over 100 crystals, our DFT code's and VASP's mean charges of an element differed by 0.01 e in the median, and by about 0.3 e at most, in perchlorates, where our DFT code's match a calculation with all the electrons."}, "notes": ["Sites are numbered by element in the order of the structure's list, and are given only where an element's atoms differ by 0.05 e or more.", "A Bader charge is not an oxidation state: in a salt it's usually smaller, and in an alloy it also counts how the atoms share the space.", "Our own script averages the atoms' charges, and gives any maximum of the density on a bond between two like atoms of a non-metal or metalloid to those atoms.", "Electrons between the atoms, as in an electride, count as an atom's unless the density has a maximum there.", "The values leave out spin–orbit coupling."], "values": {"mean_charges_e": {"Ca": 1.41, "Mg": 1.23, "Sn": -2.98}, "charges_of_unlike_sites_e": {"Mg1": 1.08, "Mg2": 1.37}, "mean_basin_volumes_Å3": {"Ca": 17.3, "Mg": 11.0, "Sn": 60.2}, "electrons_outside_the_atoms_per_formula_unit": 1.25}, "structure": {"cell": {"a": 8.549, "c": 4.677}, "sites": [["Ca", "2c", "1/3", "2/3", 0], ["Mg", "3f", 0.2009, 0, 0], ["Mg", "3g", 0.7151, 0, 0.5], ["Sn", "3g", 0.3837, 0, 0.5]], "relaxed_in": "r²SCAN", "starting_structure": "a calculated one from the Alexandria database"}, "ground_state": {"method": "r²SCAN", "program": "our DFT code", "energy_above_hull_meV_per_atom": 108, "magnetic_order": "none"}, "notes_on_the_results": {"notes": ["The density has maxima away from the nuclei, whose 1.25 electrons per formula unit belong to no atom.", "The basins leave out 5% of the cell, where the density is under 0.001 electrons per bohr³ or belongs to no atom."]}, "run_times": {"this_property": ["Our DFT code, r²SCAN single point with Bader charges (11 atoms, 396 k-points): 67 s on 4 vCPUs (Intel Xeon)."]}}